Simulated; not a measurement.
{"material": "amorphous SiO₂/largely crystalline HfO₂ with an oxide layer of 75% La and 25% Ba", "family": "dipole layers between amorphous silica and largely crystalline hafnia", "design": {"dopant": "La", "codopant": "Ba", "share": 25}, "added_cations_1e14_per_cm2": {"Ba": 1.81, "La": 5.44}, "method": "Learned potentials made this structure. NEP89 quenched the two films, and PET-MAD relaxed them, and then, with every mass set to 25 u, melted the middle of the stack at 5000 K, held it at 3200 K for 4.5 ps, cooled it to 1400 K in 9 ps and then to 100 K, and relaxed it. r²SCAN at 500 eV (PAW, Γ point, dipole correction) then relaxed it for up to 12 steps, towards 0.12 eV/Å. Atoms tagged 0 stayed where the potentials put them, and those tagged 2 moved as one body. The undoped stacks' and crystalline oxides' values were calculated beforehand in the DFT code, with the same PAW files. A threshold shift is the vacuum step of a blank, which is the same stack with a layer of HfO₂, less this stack's.", "check_against_measurements": "This method missed its check: for six elements, differences between mean shifts were 0.32 V off, where 0.25 was allowed and predicting no change gives 0.44. That supports a large change's direction, and not its size. The other quantities are unchecked. No measured shift was compared for Ba.", "limits": "There is no silicon channel, gate metal or fixed charge, and the layer was put at the interface by hand. The potentials have no explicit long-range electrostatics. PET-MAD's energies favour large dipoles more than r²SCAN's do, so it probably exaggerates differences between layers. The slab's free faces can set its gap. The melt's height is fixed by an assumed volume for each oxide, which the added thickness mostly repeats.", "note": "This is one small glass. Its step scatters from glass to glass by 0.6 to 1.2 V, depending on the layer, so only the mean of many is a prediction. A state's shares are as the DFT code divides it among the atoms, and another division would give other shares.", "zero_of_the_shifts": "The blank only adds HfO₂ to HfO₂, which should shift nothing, yet its vacuum step lies 0.26 ± 0.05 V from that of the stack with no layer, for an unknown cause. So the zero of these shifts is unsure by about that much, and those from the blank were mostly more negative than the measured ones.", "threshold_shift_of_all_cells_V": {"mean": -0.888, "standard_error": 0.074, "cells": 128, "mean_from_the_stack_with_no_layer": -0.624}, "r2SCAN": {"vacuum_step_hafnia_less_silica_eV": 1.009, "slab_gap_eV": 3.044, "highest_filled_state_shares": {"O": 0.95, "Si": 0.0, "Hf": 0.04, "La": 0.0, "Ba": 0.0}, "lowest_empty_state_shares": {"O": 0.66, "Si": 0.23, "Hf": 0.01, "La": 0.06, "Ba": 0.04}, "threshold_shift_V": -2.431, "largest_force_left_eV_per_angstrom": 0.059, "dopants": {"Ba": {"effective_coordination_number": 6.58, "oxygen_bond_angstrom": 2.779, "share_of_its_oxygens_on_Si": 1.0, "share_of_its_oxygens_on_Hf": 0.0}, "La": {"effective_coordination_number": 5.28, "oxygen_bond_angstrom": 2.427, "share_of_its_oxygens_on_Si": 0.54, "share_of_its_oxygens_on_Hf": 0.64}}, "Si_O_Si_bridges": 39, "oxygens_on_one_Si": 18, "O_O_bonds": 0}, "structure_from_the_learned_potentials": {"cell_angstrom": [10.5, 10.5, 30.0], "elements": "O O Si O O O O O O Si Si O Si Si Si O O O Si O O O Si O O O Si Si O O Si O O O Si O Si O O Si O O O O O Si O Si O Si Si O O Si Si Si O O O O O Si O O O O Si Si O O O O Hf Hf O Hf O O Hf O Hf O O Hf Hf O Hf O Hf O O O O O O Hf O O O O O Hf O Hf O O Hf Hf O O Hf O O O O O O O O O Hf O O O O Hf O O Hf Hf Hf O O Hf O Hf Hf O O O O O Hf O O La O La Ba La O La O O La O O Ba La O O O O", "tags": "1000010001111101010001000001111010010001110111011001110010010001001010101112121211112221212222111111221111212121222121221211221211112222222211221111111111111111111", "positions_angstrom": [[5.34, 4.546, 10.376], [2.27, 1.735, 8.577], [4.449, 5.534, 6.379], [8.019, 7.15, 5.386], [8.524, 3.012, 6.611], [9.846, 5.506, 10.469], [5.318, 6.712, 5.638], [0.569, 9.319, 8.827], [6.514, 10.289, 7.877], [2.66, 0.742, 9.796], [3.57, 5.078, 14.538], [5.895, 8.514, 9.931], [6.647, 8.664, 15.657], [4.717, 0.529, 12.002], [6.81, 8.898, 8.694], [6.236, 10.224, 15.923], [5.598, 1.404, 6.014], [8.351, 9.045, 9.338], [6.651, 0.181, 6.279], [6.735, 7.722, 7.584], [9.37, 0.597, 8.03], [9.983, 9.636, 16.599], [8.494, 4.187, 7.724], [1.124, 5.967, 8.502], [9.398, 8.479, 7.077], [2.342, 7.92, 7.355], [1.857, 1.486, 6.989], [7.79, 1.684, 11.883], [3.957, 1.243, 10.659], [2.592, 6.234, 15.254], [0.106, 0.6, 11.837], [7.057, 4.287, 8.424], [9.854, 6.885, 16.371], [2.818, 5.676, 6.285], [5.484, 4.293, 8.769], [4.042, 1.415, 13.198], [4.62, 2.615, 6.512], [8.17, 0.663, 5.842], [8.886, 5.684, 7.307], [0.278, 8.118, 12.832], [6.389, 0.724, 11.885], [4.389, 9.468, 12.117], [1.88, 10.378, 6.757], [7.539, 5.488, 11.814], [5.684, 8.132, 14.445], [0.312, 4.68, 9.448], [4.791, 5.529, 7.974], [9.7, 8.35, 15.712], [3.812, 5.74, 13.039], [1.972, 9.331, 7.99], [1.638, 6.504, 7.036], [8.13, 1.956, 13.428], [0.568, 1.603, 13.012], [9.227, 5.498, 11.969], [9.27, 1.555, 6.707], [6.573, 7.714, 5.964], [9.696, 4.349, 12.961], [0.367, 1.914, 6.43], [4.869, 4.063, 5.779], [10.242, 9.55, 12.232], [4.868, 2.918, 8.113], [9.285, 6.987, 6.425], [3.149, 9.836, 8.982], [1.543, 4.031, 10.243], [9.59, 3.572, 8.752], [6.321, 9.27, 5.492], [6.528, 4.197, 11.594], [9.541, 9.507, 8.333], [1.39, 0.57, 10.783], [3.066, 2.214, 6.192], [5.615, 3.648, 12.752], [0.346, 6.641, 6.034], [5.114, 9.976, 20.457], [6.854, 2.026, 19.197], [10.022, 5.82, 20.951], [3.128, 0.785, 23.076], [7.962, 6.104, 18.806], [8.378, 9.877, 22.598], [4.779, 4.68, 20.477], [6.627, 7.472, 24.611], [8.609, 9.804, 20.474], [8.284, 0.579, 18.884], [6.9, 8.676, 20.23], [6.204, 7.256, 18.924], [10.128, 6.033, 23.088], [3.124, 4.659, 24.561], [8.381, 3.368, 24.184], [6.292, 3.015, 17.404], [4.879, 8.62, 24.182], [4.678, 8.642, 18.968], [1.379, 7.149, 22.795], [4.876, 1.904, 22.791], [4.878, 7.151, 22.793], [3.126, 9.909, 24.544], [10.272, 4.392, 15.743], [8.247, 4.877, 20.385], [8.636, 3.484, 18.907], [10.208, 8.638, 20.216], [0.808, 1.878, 15.552], [3.939, 1.98, 16.278], [10.126, 7.471, 24.61], [3.128, 6.032, 23.088], [3.253, 0.333, 20.929], [1.373, 10.056, 20.428], [1.742, 7.798, 12.284], [6.715, 0.689, 20.979], [6.627, 6.035, 23.085], [1.13, 5.61, 16.57], [10.132, 2.218, 24.604], [1.587, 0.341, 18.567], [8.378, 8.623, 24.182], [4.782, 4.688, 15.531], [8.383, 4.627, 22.605], [1.382, 1.903, 22.786], [1.373, 9.874, 22.597], [2.296, 8.366, 20.118], [6.63, 9.915, 24.554], [5.276, 0.756, 18.874], [4.883, 9.876, 22.598], [10.133, 4.661, 24.562], [1.278, 6.722, 20.26], [3.128, 2.215, 24.611], [6.468, 5.998, 20.886], [1.084, 6.179, 18.432], [4.873, 4.625, 22.605], [4.877, 3.368, 24.186], [6.586, 7.731, 16.99], [6.628, 4.662, 24.556], [2.624, 1.627, 14.836], [4.268, 3.852, 17.465], [9.891, 2.858, 14.419], [3.075, 5.802, 20.915], [8.376, 7.152, 22.793], [10.13, 0.784, 23.078], [6.628, 2.221, 24.607], [1.378, 8.618, 24.182], [6.628, 0.786, 23.079], [3.13, 7.469, 24.614], [10.127, 9.913, 24.553], [8.379, 1.903, 22.791], [2.715, 3.687, 14.138], [10.141, 0.639, 20.971], [1.381, 3.367, 24.184], [1.378, 4.623, 22.602], [8.549, 2.489, 15.875], [6.342, 1.912, 15.262], [6.6, 3.502, 20.523], [10.141, 1.154, 17.559], [3.65, 7.442, 10.404], [3.366, 8.274, 14.066], [5.033, 5.56, 18.581], [3.266, 3.635, 11.879], [4.113, 3.231, 19.343], [9.559, 7.038, 12.488], [8.218, 4.811, 16.972], [7.454, 2.999, 10.99], [8.187, 8.521, 15.006], [7.219, 8.514, 12.252], [3.621, 10.31, 17.584], [2.854, 10.181, 15.257], [2.374, 4.168, 17.074], [9.125, 1.013, 11.21], [0.317, 8.301, 14.444]]}, "structure_after_r2SCAN": {"cell_angstrom": [10.5, 10.5, 30.0], "elements": "O O Si O O O O O O Si Si O Si Si Si O O O Si O O O Si O O O Si Si O O Si O O O Si O Si O O Si O O O O O Si O Si O Si Si O O Si Si Si O O O O O Si O O O O Si Si O O O O Hf Hf O Hf O O Hf O Hf O O Hf Hf O Hf O Hf O O O O O O Hf O O O O O Hf O Hf O O Hf Hf O O Hf O O O O O O O O O Hf O O O O Hf O O Hf Hf Hf O O Hf O Hf Hf O O O O O Hf O O La O La Ba La O La O O La O O Ba La O O O O", "tags": "1000010001111101010001000001111010010001110111011001110010010001001010101112121211112221212222111111221111212121222121221211221211112222222211221111111111111111111", "positions_angstrom": [[5.306, 4.575, 10.359], [2.27, 1.735, 8.577], [4.449, 5.534, 6.379], [8.019, 7.15, 5.386], [8.524, 3.012, 6.611], [9.806, 5.602, 10.368], [5.318, 6.712, 5.638], [0.569, 9.319, 8.827], [6.514, 10.289, 7.877], [2.65, 0.736, 9.788], [3.387, 5.228, 14.332], [5.874, 8.516, 9.905], [6.516, 8.879, 15.458], [4.689, 0.61, 11.954], [6.81, 8.898, 8.694], [6.055, 10.432, 15.54], [5.598, 1.404, 6.014], [8.349, 9.046, 9.325], [6.651, 0.181, 6.279], [6.735, 7.722, 7.584], [9.37, 0.597, 8.03], [9.819, 9.9, 16.498], [8.494, 4.187, 7.724], [1.124, 5.967, 8.502], [9.398, 8.479, 7.077], [2.342, 7.92, 7.355], [1.857, 1.486, 6.989], [7.756, 1.752, 11.772], [3.944, 1.296, 10.599], [2.406, 6.413, 14.978], [0.046, 0.691, 11.754], [7.057, 4.287, 8.424], [9.65, 7.121, 16.213], [2.818, 5.676, 6.285], [5.484, 4.293, 8.769], [3.996, 1.508, 13.13], [4.62, 2.615, 6.512], [8.17, 0.663, 5.842], [8.886, 5.684, 7.307], [0.202, 8.263, 12.768], [6.346, 0.803, 11.784], [4.334, 9.56, 12.055], [1.88, 10.378, 6.757], [7.489, 5.598, 11.716], [5.594, 8.177, 14.297], [0.279, 4.701, 9.431], [4.791, 5.529, 7.974], [9.551, 8.618, 15.61], [3.694, 5.788, 12.798], [1.972, 9.331, 7.99], [1.638, 6.504, 7.036], [8.094, 2.005, 13.307], [0.536, 1.694, 12.913], [9.175, 5.618, 11.866], [9.27, 1.555, 6.707], [6.573, 7.714, 5.964], [9.632, 4.437, 12.808], [0.367, 1.914, 6.43], [4.869, 4.063, 5.779], [10.121, 9.652, 12.116], [4.868, 2.918, 8.113], [9.285, 6.987, 6.425], [3.149, 9.836, 8.982], [1.492, 4.03, 10.212], [9.59, 3.572, 8.752], [6.321, 9.27, 5.492], [6.509, 4.273, 11.574], [9.541, 9.507, 8.333], [1.368, 0.59, 10.746], [3.066, 2.214, 6.192], [5.654, 3.727, 12.774], [0.346, 6.641, 6.034], [4.922, 10.239, 20.228], [6.567, 2.291, 18.98], [9.798, 6.14, 20.672], [2.893, 1.133, 22.814], [7.757, 6.348, 18.568], [8.143, 10.225, 22.336], [4.529, 5.013, 20.232], [6.392, 7.82, 24.349], [8.365, 10.101, 20.256], [7.97, 0.827, 18.629], [6.691, 8.961, 20.025], [6.009, 7.516, 18.741], [9.892, 6.381, 22.826], [2.889, 5.007, 24.299], [8.146, 3.716, 23.922], [6.05, 3.27, 17.181], [4.644, 8.968, 23.92], [4.465, 8.853, 18.805], [1.144, 7.497, 22.533], [4.641, 2.252, 22.529], [4.643, 7.499, 22.531], [2.891, 10.257, 24.282], [10.06, 4.603, 15.572], [8.049, 5.14, 20.143], [8.436, 3.724, 18.673], [9.97, 8.926, 20.115], [0.62, 2.073, 15.454], [3.705, 2.18, 16.135], [9.891, 7.819, 24.348], [2.893, 6.38, 22.826], [3.017, 0.531, 20.636], [1.095, 10.381, 20.204], [1.677, 7.975, 12.232], [6.486, 1.003, 20.73], [6.392, 6.383, 22.823], [0.918, 5.835, 16.34], [9.897, 2.566, 24.342], [1.283, 0.859, 18.439], [8.143, 8.971, 23.92], [4.605, 4.872, 15.32], [8.148, 4.975, 22.343], [1.147, 2.251, 22.524], [1.138, 10.223, 22.335], [1.906, 8.778, 19.364], [6.395, 10.263, 24.292], [5.003, 1.003, 18.642], [4.648, 10.224, 22.336], [9.898, 5.009, 24.3], [1.029, 7.094, 19.962], [2.893, 2.563, 24.349], [6.24, 6.312, 20.624], [0.871, 6.33, 18.218], [4.638, 4.973, 22.343], [4.642, 3.716, 23.924], [6.454, 8.029, 16.828], [6.393, 5.01, 24.294], [2.415, 1.767, 14.726], [4.044, 4.075, 17.273], [9.737, 3.007, 14.318], [2.855, 6.236, 20.642], [8.141, 7.5, 22.531], [9.895, 1.132, 22.816], [6.393, 2.569, 24.345], [1.143, 8.967, 23.92], [6.393, 1.134, 22.817], [2.895, 7.817, 24.352], [9.892, 10.261, 24.291], [8.144, 2.251, 22.529], [2.552, 3.815, 13.953], [9.873, 0.988, 20.674], [1.146, 3.716, 23.922], [1.143, 4.972, 22.34], [8.32, 2.751, 15.704], [6.094, 2.162, 15.042], [6.35, 3.823, 20.248], [9.832, 1.558, 17.488], [3.622, 7.418, 10.517], [3.286, 8.498, 14.034], [4.829, 5.821, 18.313], [3.208, 3.641, 11.776], [3.834, 3.537, 19.159], [9.528, 7.135, 12.406], [7.951, 5.074, 16.739], [7.402, 3.085, 10.912], [8.068, 8.765, 14.831], [7.174, 8.592, 12.222], [3.181, 10.473, 17.576], [2.636, 10.332, 15.173], [2.172, 4.404, 16.787], [9.1, 1.132, 11.066], [0.204, 8.511, 14.363]]}, "run_times": ["melt and quench of 2 cells with the learned potential PET-MAD, 64 runs (163 atoms): 2,052 to 6,384 s each on 4 vCPUs (AMD EPYC, Intel Xeon).", "r²SCAN relaxation, 128 runs (163 atoms): 150 to 1,364 s each on 16 vCPUs (AMD EPYC, Intel Xeon).", "HSE06 single point, 4 runs (163 atoms): 572 to 714 s each on 16 vCPUs (AMD EPYC)."]}